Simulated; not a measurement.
{"formula": "Cs2PdBi2", "space_group": "Cmcm", "property": "surface energy and band edges", "of": {"face": "(1 3 0)", "termination": "Cs, with half a plane of Bi at 0.34 Å and Cs at 1.70 Å beneath it as cut"}, "method": {"name": "r²SCAN+rVV10 on a slab, with HSE06 for the band edges that are marked so", "program": "dft", "known_error": "In our tests on ten faces, ionisation energies were on average 0.4 eV off in HSE06 and 0.8 in r²SCAN, and up to 1.1 and 1.7 too low (MgO), and seven faces' affinities 0.3 and 0.4 eV off on average, and up to 0.9 and 1.2; the surface energy is untested."}, "notes": ["The band edges are the crystal's own, and leave out the face's states in the gap.", "The cut isn't flat, but goes round some atoms.", "The slab is bare and stoichiometric. A learned potential (PET-OMat) chose its cut and starting positions, from which r²SCAN+rVV10 relaxed it, with its middle held. A reconstruction may have been missed."], "caution": "The crystal's structure or ground state is in some doubt; see the notes after the results.", "structure": {"cell": {"a": 7.584, "b": 15.172, "c": 6.929}, "sites": [["Cs", "4c", 0, 0.1933, 0.25], ["Cs", "4c", 0, 0.6081, 0.25], ["Pd", "4a", 0, 0, 0], ["Bi", "8g", 0.195, 0.8986, 0.25]], "relaxed_in": "r²SCAN+rVV10", "starting_structure": "a calculated one from the Materials Project", "slab": {"atoms": 50, "thickness_A": 21.0, "surface_cell": {"a": 6.93, "b": 13.67, "gamma": 90.0}}}, "values": {"surface_energy_J_per_m2": 0.27, "ionisation_energy_eV": 2.74, "electron_affinity_eV": 1.94, "ionisation_energy_hse06_eV": 2.86, "electron_affinity_hse06_eV": 1.84, "gap_at_face_eV": 0.68, "filled_surface_states_above_valence_top_eV": 0.11, "tensile_surface_stress_averaged_over_directions_N_per_m": 0.2, "outer_atoms_move_out_from_slab_middle_A": {"Cs": 0.29}}, "ground_state": {"method": "r²SCAN+rVV10", "program": "dft", "energy_above_hull_meV_per_atom": 0, "magnetic_order": "none"}, "notes_on_the_results": {"notes": ["The cut breaks 12.7 Cs–Bi (3.88 to 4.17 Å) bonds per nm², besides 8.4 Cs–Cs (4.01 to 4.77 Å) and 4.2 Cs–Bi (4.65 Å) contacts, for the two new faces together.", "The values leave out spin–orbit coupling, which takes the crystal's gap from 0.80 to 0.71 eV, and can move both band edges.", "The remaining notes are on the crystal's structure and ground state.", "Spin–orbit coupling narrows the gap in r²SCAN+rVV10 little, if at all. In our tests on such compounds of Pb, Bi or Po, that gap was typically 20 to 30% narrower than HSE06's, which may itself be too wide."]}, "run_times": {"this_property": ["The learned potential PET-OMat, first guess at the structure, which DFT may not use (10 atoms): 12 s on 4 vCPUs (AMD EPYC).", "The learned potential PET-OMat, screening and relaxations of candidate slabs, 3 runs (at most 128 atoms): from 48 s (1 face) to 6.7 min (13 faces) on 16 vCPUs, summing to 8.4 min.", "r²SCAN+rVV10 relaxation in a fixed cell, 2 runs (20 atoms, 12 k-points, cell with vacuum): 39 s (4 steps) and 92 s (5 steps) on 4 vCPUs.", "r²SCAN+rVV10 relaxation in a fixed cell, 4 runs (cell with vacuum): from 27 s (30 atoms, 12 k-points, 5 steps) to 1.8 min (50 atoms, 8 k-points, 5 steps) on 16 vCPUs, summing to 4.0 min.", "r²SCAN+rVV10 single point, 8 runs: from 14 s (10 atoms, 100 k-points) to 56 s (20 atoms, 20 k-points, cell with vacuum) on 4 vCPUs, summing to 4.5 min.", "r²SCAN+rVV10 single point, 4 runs (cell with vacuum): from 18 s (30 atoms, 20 k-points) to 53 s (50 atoms, 15 k-points) on 16 vCPUs (AMD EPYC), summing to 2.0 min.", "r²SCAN+rVV10 single point with band energies, 3 runs (cell with vacuum): from 36 s (30 atoms, 20 k-points, bands at 16 k-points) to 66 s (50 atoms, 15 k-points, bands at 14 k-points) on 16 vCPUs (AMD EPYC), summing to 2.7 min.", "r²SCAN+rVV10 single point with band energies (10 atoms, 48 k-points, bands at 1 k-point): 41 s on 4 vCPUs (AMD EPYC 7571).", "HSE06 single point with band energies (10 atoms, 48 k-points, bands at 5 k-points): 31 s on 32 vCPUs (AMD EPYC).", "HSE06 single point, 3 runs (cell with vacuum): from 32 s (20 atoms, 9 k-points) to 2.4 min (30 atoms, 6 k-points) on 16 vCPUs (AMD EPYC), summing to 4.1 min.", "Together these used 6.4 vCPU-hours.", "These runs were for 3 cuts of its faces together."]}}